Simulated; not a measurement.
{"formula": "GdCuAl2", "space_group": "Cmmm", "property": "relaxed structure and formation energy", "method": {"name": "r²SCAN", "program": "dft", "known_error": "On alloys and other crystals with few anions or none in our tests, it missed measured formation enthalpies by 0.05 eV per atom and volumes by 1.5% on average. Its competing phases and elements may have used any of our builds. Put on one zero, their energies agreed within 0.13 meV per atom in nine of ten, but about one magnetic run in fifty ended in another state."}, "notes": ["A learned potential took the relaxation's first steps, and DFT finished it. No distortion of lower symmetry was looked for, except any that an order of spins or orbitals brings, so the crystal may be unstable against one.", "The hull is built from a list of measured and predicted phases of these elements, in the same method. Most of those were relaxed by a learned potential and then loosely by DFT, which in a few left the potential's cell as it was.", "In our tests the cohesive energies of 22 transition metals missed by 0.4 eV per atom on average, and a compound carries its elements' errors in proportion.", "The states at the Fermi level are averaged over about 0.1 eV.", "A label such as Al1 counts that element's sites, in the structure's order.", "The formation energy is relative to ferromagnetic hcp Gd, fcc Cu and fcc Al.", "r²SCAN can choose the wrong magnetic order in a metal."], "values": {"formation_energy_eV_per_atom": -0.454, "energy_above_hull_meV_per_atom": 44, "cohesive_energy_eV_per_atom": 4.23, "band_gap_eV": 0.0, "states_at_fermi_level_per_eV_per_atom": 0.44, "unenhanced_sommerfeld_coefficient_mJ_per_K2_per_mol_of_atoms": 1.04, "density_g_per_cm3": 5.94, "volume_Å3_per_atom": 19.21, "magnetic_order": "antiferromagnetic", "kind_of_order_is_decided_in_this_method": true, "net_moment_μB_per_formula_unit": 0.0, "dimensions_of_bonding": 3, "is_polar": false, "nearest_neighbours_Å": {"Cu–Al": 2.39, "Gd–Cu": 3.17}, "neighbours": {"Gd": "4 Cu at 3.17 Å and 10 Al at 3.18 to 3.31 Å", "Cu": "5 Al (1 at 2.39, 2 at 2.45 and 2 at 2.52 Å), 1 Cu at 2.72 Å and 4 Gd at 3.17 Å", "Al1": "4 Cu at 2.45 Å, 4 Al at 2.94 Å and 4 Gd at 3.30 Å", "Al2": "4 Cu at 2.52 Å, 4 Al at 2.94 Å and 4 Gd at 3.25 Å", "Al3": "1 Cu at 2.39 Å, 2 Al at 2.54 Å and 6 Gd (4 at 3.18 and 2 at 3.31 Å)"}, "lowest_mixture_of_other_formulas": [{"formula": "Gd2Cu5Al5", "space_group": "Pmmm", "share_of_atoms": 0.5, "formation_energy_eV_per_atom": -0.46, "structure_is_by_analogy": true}, {"formula": "GdAl2", "space_group": "Fd-3m", "share_of_atoms": 0.375, "formation_energy_eV_per_atom": -0.568, "structure_is_from": "the Materials Project"}, {"formula": "GdCuAl", "space_group": "P-62m", "share_of_atoms": 0.125, "formation_energy_eV_per_atom": -0.441, "structure_is_from": "the Materials Project"}], "energy_above_that_mixture_meV_per_atom": 44}, "structure": {"cell": {"a": 4.235, "b": 17.772, "c": 4.083}, "sites": [["Gd", "4i", 0, 0.3576, 0], ["Cu", "4j", 0, 0.0764, 0.5], ["Al", "2a", 0, 0, 0], ["Al", "2c", 0.5, 0, 0.5], ["Al", "4j", 0, 0.2107, 0.5]], "relaxed_in": "r²SCAN", "before_relaxation": {"source": "a calculated one from the Open Quantum Materials Database", "space_group": "Cmmm", "cell": {"a": 4.227, "b": 17.989, "c": 4.049}, "sites": [["Gd", "4i", 0, 0.3582, 0], ["Cu", "4j", 0, 0.0782, 0.5], ["Al", "2a", 0, 0, 0], ["Al", "2c", 0.5, 0, 0.5], ["Al", "4j", 0, 0.2116, 0.5]]}}, "notes_on_the_results": {"notes": ["Another structure of this formula, one built by analogy with a form of PrAgAl₂, in space group R-3m, lies 31 meV per atom below the crystal. That structure has a formation energy of −0.485 eV per atom and 18.1 Å³ per atom, and is listed with 12 atoms in its primitive cell. On its own mesh of k-points, that structure's gap is zero in r²SCAN.", "The relaxed crystal is itself among the listed phases, one from OQMD."]}, "run_times": {"relaxation_and_ground_state": ["The learned potential PET-OMat, first guess at the structure, which DFT may not use (8 atoms): 9 s on 4 vCPUs (AMD EPYC).", "r²SCAN single point, 6 runs (8 atoms, spin-polarised): from 11 s to 22 s (both of those: 200 k-points, light settings) on 4 vCPUs (Intel Xeon), summing to 1.7 min.", "r²SCAN single point, 12 runs (spin-polarised): from 6 s to 30 s (both of those: 16 atoms, 100 k-points, light settings) on 16 vCPUs, summing to 3.5 min.", "r²SCAN relaxation, 3 runs (spin-polarised): from 8 s (8 atoms, 270 k-points, 5 steps) to 93 s (16 atoms, 270 k-points, 4 steps) on 16 vCPUs, summing to 2.5 min.", "r²SCAN single point with band energies (16 atoms, 270 k-points, bands at 133 k-points, spin-polarised): 59 s on 16 vCPUs (Intel Xeon).", "Together these used 2.0 vCPU-hours."]}}